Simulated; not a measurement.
{"formula": "Mn3Pd12Zn", "space_group": "P4/mmm", "property": "electric field gradients and quadrupole couplings", "method": {"name": "r²SCAN", "program": "our DFT code", "known_error": "In our tests on 74 crystals, none a known magnet or with a U, 83 quadrupole couplings lay typically 10% from the measured ones, but small ones can be far off, and in four salts with nearly degenerate d orbitals Fe's Mössbauer splittings were mostly 1.6 to 3 times too large."}, "notes": ["The gradients are for atoms at rest. Vzz is the tensor's principal value of largest size. A coupling is the size of eQVzz/h, for the isotope's tabulated quadrupole moment Q (Stone, IAEA, INDC(NDS)-0833, 2021). A site's number counts its element's sites in the structure's order.", "The gradients are those of the magnetic state, whose order, uneven filling of the orbitals or slight distortion can give a site a gradient or an asymmetry that the structure's symmetry forbids. Where it makes a site's atoms differ, the largest is given. An NQR line leaves out the hyperfine field of that order, which would split it.", "The remaining notes are on the crystal's structure and ground state.", "r²SCAN can give a metal moments that are too large, or that the real one lacks, and can choose the wrong order."], "caution": "Some of these results are doubtful; see the notes after them.", "structure": {"cell": {"a": 3.898, "c": 15.544}, "sites": [["Mn", "1a", 0, 0, 0], ["Mn", "2g", 0, 0, 0.2515], ["Pd", "1c", 0.5, 0.5, 0], ["Pd", "1d", 0.5, 0.5, 0.5], ["Pd", "2h", 0.5, 0.5, 0.2509], ["Pd", "4i", 0, 0.5, 0.1257], ["Pd", "4i", 0, 0.5, 0.3765], ["Zn", "1b", 0, 0, 0.5]], "relaxed_in": "r²SCAN", "starting_structure": "a calculated one from the Alexandria database"}, "values": {"sites": {"Mn1": {"Vzz_1e21_V_per_m2": -0.09, "asymmetry": 0.0, "Vzz_axis": "along c", "isotope": "55Mn", "quadrupole_coupling_size_MHz": 0.714, "highest_NQR_line_MHz": 0.214}, "Mn2": {"Vzz_1e21_V_per_m2": -0.12, "asymmetry": 0.0, "Vzz_axis": "along c", "isotope": "55Mn", "quadrupole_coupling_size_MHz": 0.921, "highest_NQR_line_MHz": 0.276}, "Pd1": {"Vzz_1e21_V_per_m2": -2.32, "asymmetry": 0.0, "isotope": "105Pd", "quadrupole_coupling_size_MHz": 37.0, "highest_NQR_line_MHz": 11.1}, "Pd2": {"Vzz_1e21_V_per_m2": -1.48, "asymmetry": 0.0, "isotope": "105Pd", "quadrupole_coupling_size_MHz": 23.6, "highest_NQR_line_MHz": 7.08}, "Pd3": {"Vzz_1e21_V_per_m2": -2.13, "asymmetry": 0.0, "isotope": "105Pd", "quadrupole_coupling_size_MHz": 33.9, "highest_NQR_line_MHz": 10.2}, "Pd4": {"Vzz_1e21_V_per_m2": -2.24, "asymmetry": 0.22, "isotope": "105Pd", "quadrupole_coupling_size_MHz": 35.8, "highest_NQR_line_MHz": 10.6}, "Pd5": {"Vzz_1e21_V_per_m2": -1.95, "asymmetry": 0.27, "isotope": "105Pd", "quadrupole_coupling_size_MHz": 31.1, "highest_NQR_line_MHz": 9.21}, "Zn": {"Vzz_1e21_V_per_m2": -0.03}}}, "ground_state": {"method": "r²SCAN", "program": "our DFT code", "energy_above_hull_meV_per_atom": 15, "magnetic_order": "antiferromagnetic", "kind_of_order_is_decided_in_this_method": false}, "notes_on_the_results": {"notes": ["At Mn1, a coarser mesh of k-points changes the gradient by 33%.", "By Löwdin's projections, Mn1's d orbitals hold 5.43 electrons, and dxy + dx²−y² − (dxz + dyz)/2 − dz² is 0.00, with z along the axis of Vzz; Mn2's d orbitals hold 5.43 electrons, and dxy + dx²−y² − (dxz + dyz)/2 − dz² is −0.01, with z along the axis of Vzz. These counts move charge from anions to cations, so they compare only between sites with like neighbours, and to about 0.03 electron. A positive imbalance makes Vzz more positive, but uneven p orbitals, which aren't counted, often outweigh it.", "The gradient at Pd1, Pd2, Pd3, Pd4 and Pd5 is what is left of large parts that cancel. In our repeats of gradients over 0.3 × 10²¹ V/m² that passed our other checks, our DFT code's and VASP's sizes differed by over a quarter at 3 of 36 sites of Pd and 12 of 55 of Pt.", "At Pd1, Pd2, Pd3, Pd4, Pd5 and Zn, a coarser mesh of k-points may change the gradient by up to a quarter, or by 0.04 × 10²¹ V/m² where it is small.", "At Zn the asymmetry comes out as 0.00, and 67Zn's coupling and highest NQR line as 0.103 and 0.031 MHz. Only Vzz is given as a value, and it shows only that the gradient is near zero, since in a metal so small a one may be mostly the k-mesh's noise.", "The remaining notes are on the crystal's structure and ground state.", "The magnetic order is undecided, since the lowest states are too close to rank with confidence."]}, "run_times": {"this_property": ["Our DFT code, r²SCAN single point with electric field gradients, 2 runs (32 atoms, spin-polarised): 48 s (128 k-points) and 2.5 min (242 k-points) on 16 vCPUs.", "Our DFT code, r²SCAN single point (32 atoms, 576 k-points, spin-polarised): 5.0 min on 16 vCPUs (Intel Xeon).", "Together these used 2.2 vCPU-hours."]}}